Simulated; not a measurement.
{"formula": "Cs3RbTh2Te6", "space_group": "C2/m", "property": "orbital make-up of the electronic states", "method": {"name": "r²SCAN+rVV10, with Löwdin's projections of the states", "program": "our DFT code", "known_error": "In our tests on 61 crystals, our DFT code and VASP agreed within 0.05 eV on a centre and 1 point on a share nine times in ten, but another choice of orbitals often changes a share by 10 to 60% of itself, and typically moves a centre by 0.1 eV, or by 0.3 for an early metal's d and 0.7 for a metal's p."}, "notes": ["Our DFT code projects the states on free atoms' orbitals, made orthogonal by Löwdin's method, and our own script averages over energy, so counts and shares are approximate.", "A shell's centre is the mean energy of the middle 80% of its filled states, over all its element's atoms, and its marks are the means around their 10% and 90% points. Its count includes its share of the bonds, so a formally empty shell has one too.", "Energies are from the valence-band top, and states are counted down to −12 eV, or −17 for Cs 5p, Rb 4p, Th 6d, Te 5s and Te 5p. A shell may have gaps between its marks, so its centre is a mean and needn't be a level. Weight in a distant band can pull a mark far out, and the centre too.", "The shares of the highest filled and the lowest empty state are means over any states that are degenerate with them. Those within 0.3 eV can differ, since a flatter band nearby can outweigh that state.", "In reality the 5f states of Th are much changed by spin–orbit coupling and by correlation, which are left out, so their figures are only a rough guide.", "The rest of the states lies in shells that aren't named, such as most elements' outer s, or in no orbital, as between the atoms. Most metals' empty p shells aren't projected on, so their neighbours' counts and shares take in part of that weight.", "The empty d shell of Cs isn't projected on, so the other atoms' shares take in part of that weight.", "The d shell of Th is wide enough to take in part of the neighbours' states, so its weight in the filled states can be too high.", "The f shell of Th is empty in the free atom, so its count is mixed in from other states, and its weight in the filled states depends much on the projection.", "r²SCAN puts the empty f levels of Th too low, so their share of the lowest empty states can be too high.", "These states are calculated without spin–orbit coupling, which would split Cs 5p, Rb 4p, Te 5p, Th 5f and Th 6d.", "The remaining notes are on the crystal's structure and ground state.", "The gap in r²SCAN+rVV10 is typically 20 to 30% too narrow, by our tests.", "With spin–orbit coupling a gap in r²SCAN+rVV10 is usually too narrow, so it needn't be nearer the real one than the gap without."], "structure": {"cell": {"a": 22.351, "b": 4.712, "c": 10.574, "beta": 107.67}, "sites": [["Cs", "2a", 0, 0, 0], ["Cs", "4i", 0.3475, 0, 0.6694], ["Rb", "2c", 0, 0, 0.5], ["Th", "4i", 0.3325, 0, 0.1675], ["Te", "4i", 0.1749, 0, 0.6388], ["Te", "4i", 0.1801, 0, 0.0487], ["Te", "4i", 0.4717, 0, 0.2397]], "relaxed_in": "r²SCAN+rVV10", "starting_structure": "a calculated one from the Alexandria database"}, "values": {"filled_shells": {"Cs 5p": {"electrons_per_atom": 6.0, "centre_eV": -8.56, "lower_mark_eV": -9.0, "upper_mark_eV": -8.0}, "Rb 4p": {"electrons_per_atom": 6.0, "centre_eV": -10.49, "lower_mark_eV": -10.6, "upper_mark_eV": -9.9}, "Th 6d": {"electrons_per_atom": 2.4, "centre_eV": null, "lower_mark_eV": null, "upper_mark_eV": -0.9}, "Th 5f": {"electrons_per_atom": 0.6, "centre_eV": -0.95, "lower_mark_eV": -3.1, "upper_mark_eV": -0.4}, "Te 5s": {"electrons_per_atom": 1.7, "centre_eV": -9.91, "lower_mark_eV": -10.5, "upper_mark_eV": -8.8}, "Te 5p": {"electrons_per_atom": 4.8, "centre_eV": -1.37, "lower_mark_eV": -2.6, "upper_mark_eV": -0.4}}, "shares_within_0.3_eV_of_the_valence_band_top_percent": {"Te 5p": 85, "Th 6d": 7, "Th 5f": 5, "the rest": 3}, "shares_within_0.3_eV_of_the_conduction_band_bottom_percent": {"Th 6d": 66, "Th 5f": 8, "Te 5p": 7, "Te 5s": 1, "the rest": 17}, "shares_of_the_highest_filled_state_percent": {"Te 5p": 83, "Th 6d": 10, "Th 5f": 5, "the rest": 2}, "shares_of_the_lowest_empty_state_percent": {"Th 6d": 68, "Te 5p": 5, "Th 5f": 3, "the rest": 23}}, "ground_state": {"method": "r²SCAN+rVV10", "program": "our DFT code", "energy_above_hull_meV_per_atom": 16, "magnetic_order": "none"}, "notes_on_the_results": {"notes": ["Part of Th 6d lies far down, among the s bands, which pull its lower mark down to −8.8 eV, and can pull its centre too, which comes out at −2.47 eV, so neither is given as a value.", "The highest energy at which Cs 5p holds most of the states is −7.74 eV, and the next band begins 4.60 eV above that. The highest energy at which Rb 4p holds most of the states is −10.39 eV, with no empty range between that and the next filled states."]}, "run_times": {"this_property": ["Our DFT code, r²SCAN+rVV10 single point with density of states (12 atoms, 108 k-points, 864-point k-mesh for the density of states): 2.8 min on 16 vCPUs (Intel Xeon)."]}}